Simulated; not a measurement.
{"formula": "ScMn3P2", "space_group": "C2/m", "property": "orbital make-up of the electronic states", "method": {"name": "r²SCAN, with Löwdin's projections of the states", "program": "our DFT code", "known_error": "In our tests on 61 crystals, our DFT code and VASP agreed within 0.05 eV on a centre and 1 point on a share nine times in ten, but another choice of orbitals often changes a share by 10 to 60% of itself, and typically moves a centre by 0.1 eV, or by 0.3 for an early metal's d and 0.7 for a metal's p."}, "notes": ["Our DFT code projects the states on free atoms' orbitals, made orthogonal by Löwdin's method, and our own script averages over energy, so counts and shares are approximate.", "A shell's centre is the mean energy of the middle 80% of its filled states, over all its element's atoms, and its marks are the means around their 10% and 90% points. Its count includes its share of the bonds, so a formally empty shell has one too.", "Energies are from the Fermi level, and states are counted down to −12 eV, or −17 for Sc 3d and P 3p. A shell may have gaps between its marks, so its centre is a mean and needn't be a level. Weight in a distant band can pull a mark far out, and the centre too.", "Densities of states are of both spins, and are converged to about 5%, except beside narrow peaks and in dips. Those at the Fermi level are averaged over about 0.1 eV, so beside a steep edge they take in its tail.", "The rest of the states lies in shells that aren't named, such as most elements' outer s, or in no orbital, as between the atoms. Most metals' empty p shells aren't projected on, so their neighbours' counts and shares take in part of that weight.", "The d shell of Sc is wide enough to take in part of the neighbours' states, so its weight in the filled states and at the Fermi level can be too high.", "The remaining notes are on the crystal's structure and ground state.", "r²SCAN can give a metal moments that are too large, or that the real one lacks, and can choose the wrong order."], "caution": "The crystal's structure or ground state is in some doubt; see the notes after the results.", "values": {"filled_shells": {"Sc 3d": {"electrons_per_atom": 2.0, "centre_eV": -2.5, "lower_mark_eV": -7.3, "upper_mark_eV": -0.4}, "Mn 3d": {"electrons_per_atom": 5.9, "centre_eV": -2.41, "lower_mark_eV": -5.0, "upper_mark_eV": -0.8}, "P 3p": {"electrons_per_atom": 3.9, "centre_eV": -4.86, "lower_mark_eV": -6.8, "upper_mark_eV": -2.2}}, "states_at_the_fermi_level_per_eV_per_atom": 0.4, "mean_states_per_eV_per_atom_in_ranges_from_the_fermi_level": {"−1.5 to 0 eV": 0.76, "−0.3 to 0 eV": 0.51, "0 to 0.3 eV": 0.48, "0 to 1.5 eV": 0.65}, "shares_at_the_fermi_level_percent": {"Mn 3d": 65, "Sc 3d": 17, "P 3p": 8, "the rest": 9}, "states_at_the_fermi_level_per_eV_per_atom_of_its_element": {"Sc 3d": 0.42, "Mn 3d": 0.53, "P 3p": 0.099}}, "structure": {"cell": {"a": 15.442, "b": 3.542, "c": 9.365, "beta": 105.72}, "sites": [["Sc", "2a", 0, 0, 0], ["Sc", "4i", 0.1509, 0, 0.6986], ["Mn", "2d", 0, 0.5, 0.5], ["Mn", "4i", 0.0461, 0, 0.3454], ["Mn", "4i", 0.2157, 0, 0.4], ["Mn", "4i", 0.3232, 0, 0.0286], ["Mn", "4i", 0.3771, 0, 0.7856], ["P", "4i", 0.2057, 0, 0.1484], ["P", "4i", 0.3593, 0, 0.5266], ["P", "4i", 0.4596, 0, 0.2116]], "relaxed_in": "r²SCAN", "starting_structure": "a calculated one from the Alexandria database"}, "ground_state": {"method": "r²SCAN", "program": "our DFT code", "energy_above_hull_meV_per_atom": 83, "magnetic_order": "antiferromagnetic", "kind_of_order_is_decided_in_this_method": false}, "notes_on_the_results": {"notes": ["Within 1.5 eV of the Fermi level the density of states, per eV and atom and averaged over about 0.1 eV, is highest (1.31) at the lower end of that range. Within 1.5 eV of the Fermi level it is lowest (0.40) at the Fermi level.", "The remaining notes are on the crystal's structure and ground state.", "The magnetic order is undecided, since the lowest states are too close to rank with confidence.", "A non-collinear magnetic order, of which none was calculated, is likely to be lower."]}, "run_times": {"this_property": ["Our DFT code, r²SCAN single point with density of states (36 atoms, 10×10×10 k-mesh, 19×19×19 k-mesh for the density of states, spin-polarised): 67 min on 32 vCPUs (Intel Xeon)."]}}